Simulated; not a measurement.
{"formula": "RhPdZnSn", "space_group": "I-4m2", "property": "Mössbauer parameters", "of": {"nucleus": "119Sn"}, "method": {"name": "r²SCAN", "program": "dft", "known_error": "In our tests its isomer shifts missed 27 measured ones by 0.12 mm/s on average, and its splittings were typically a quarter off, and too large for tin(II)."}, "notes": ["The parameters are for atoms at rest. Velocities are for the γ ray of 23.87 keV. The splitting has the sign of eQVzz, for the excited level's tabulated quadrupole moment Q of −132 mb (Stone, IAEA, INDC(NDS)-0833, 2021).", "The isomer shift is against CaSnO₃ or SnO₂, from the density at the nucleus by a straight line that is fitted to the measured shifts of 27 sites. How well it ranks similar crystals hasn't been tested.", "Spin–orbit coupling is left out, which can move the gradients at and beside Sn. In our tests it moved some heavy elements' by next to nothing, and Bi's in Bi₂Se₃ by over half."], "values": {"sites": {"Sn": {"isomer_shift_mm_per_s": 1.33, "quadrupole_splitting_mm_per_s": 0.53, "Vzz_1e21_V_per_m2": -6.44, "asymmetry": 0, "Vzz_axis": "along c"}}}, "structure": {"cell": {"a": 4.184, "c": 7.045}, "sites": [["Rh", "2a", 0, 0, 0], ["Pd", "2b", 0, 0, 0.5], ["Zn", "2c", 0, 0.5, 0.25], ["Sn", "2d", 0, 0.5, 0.75]], "relaxed_in": "r²SCAN", "starting_structure": "a calculated one from the Alexandria database"}, "ground_state": {"method": "r²SCAN", "program": "dft", "energy_above_hull_meV_per_atom": 80, "magnetic_order": "none"}, "notes_on_the_results": {"notes": ["By Löwdin's projections, Sn's valence shell holds 1.38 s and 3.04 p electrons, of which the p orbital along the axis of Vzz holds 1.04 electrons, and the two across it 1.00 each on average. These counts move charge from anions to cations, so they compare only between sites with like neighbours, and to about 0.03 electron. In our tests an imbalance of under 0.2 electron followed the gradient poorly. In a few test crystals an s electron was worth about +3.6 mm/s of shift, and a p electron −0.4."]}, "run_times": {"this_property": ["r²SCAN single point with electric field gradients (4 atoms, 16,384 k-points): 27 s on 16 vCPUs (AMD EPYC).", "r²SCAN single point with electric field gradients (4 atoms, 6,400 k-points): 34 s on 4 vCPUs (AMD EPYC).", "r²SCAN single point (4 atoms, 3,456 k-points): 27 s on 4 vCPUs (AMD EPYC).", "Together these used 11 vCPU-minutes."]}}